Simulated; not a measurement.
{"formula": "MgTi3V5O16", "space_group": "P1", "property": "Bader charges", "method": {"name": "r²SCAN+U (U = 1.4 eV on Ti and 1 eV on V), with Bader's analysis of the density", "program": "our DFT code", "known_error": "In our tests on over 100 crystals, our DFT code's and VASP's mean charges of an element differed by 0.01 e in the median, and by about 0.3 e at most, in perchlorates, where our DFT code's match a calculation with all the electrons."}, "notes": ["Sites are numbered by element in the order of the structure's list, and are given only where an element's atoms differ by 0.05 e or more.", "A Bader charge is not an oxidation state: in a salt it's usually smaller, and in an alloy it also counts how the atoms share the space.", "Our own script averages the atoms' charges, and gives any maximum of the density on a bond between two like atoms of a non-metal or metalloid to those atoms.", "The remaining notes are on the crystal's structure and ground state.", "In our tests on oxides, the gap in r²SCAN with a U missed measured ones by 0.5 eV on average, and was about as often too wide as too narrow.", "r²SCAN+U can choose the wrong magnetic order, or give one to a crystal that really has none."], "caution": "The crystal's structure or ground state is in some doubt; see the notes after the results.", "structure": {"cell": {"a": 5.819, "b": 5.854, "c": 9.237, "alpha": 89.2, "beta": 89.3, "gamma": 60.5}, "sites": [["Mg", "1a", 0.0023, 0.0017, -0.0005], ["Ti", "1a", 0.3399, 0.3487, 0.2137], ["Ti", "1a", 0.5349, 0.0397, 0.7367], ["Ti", "1a", 1.0037, 0.4954, 0.7481], ["V", "1a", 0.0767, 0.9558, 0.7007], ["V", "1a", 0.3594, 0.8415, 0.2593], ["V", "1a", 0.52, 0.5266, 0.9633], ["V", "1a", 0.8398, 0.3532, 0.2577], ["V", "1a", 0.8498, 0.8371, 0.4601], ["O", "1a", 0.0004, 0.5057, 0.3424], ["O", "1a", 0.1661, 0.1621, 0.1355], ["O", "1a", 0.1726, 0.6869, 0.6001], ["O", "1a", 0.2027, 0.185, 0.6336], ["O", "1a", 0.2076, 0.6638, 0.1083], ["O", "1a", 0.3518, 0.8563, 0.8482], ["O", "1a", 0.3628, 0.352, 0.8448], ["O", "1a", 0.4931, 0.4959, 0.3425], ["O", "1a", 0.502, 0.0022, 0.3454], ["O", "1a", 0.6469, 0.6488, 0.1236], ["O", "1a", 0.6611, 0.2129, 0.1079], ["O", "1a", 0.721, 0.6983, 0.622], ["O", "1a", 0.7316, 0.1244, 0.6041], ["O", "1a", 0.8707, 0.3246, 0.8562], ["O", "1a", 0.8839, 0.8464, 0.8416], ["O", "1a", 0.9987, 0.0047, 0.3419]], "relaxed_in": "r²SCAN+U (U = 1.4 eV on Ti and 1 eV on V)", "starting_structure": "a calculated one from the Alexandria database"}, "values": {"mean_charges_e": {"Mg": 1.76, "Ti": 2.35, "V": 2.08, "O": -1.2}, "charges_of_unlike_sites_e": {"V1": 2.11, "V2": 2.15, "V3": 1.97, "V4": 2.15, "V5": 2.01, "O1": -1.15, "O2": -1.27, "O3": -1.02, "O4": -1.16, "O5": -1.29, "O6": -1.31, "O7": -1.23, "O8": -1.13, "O9": -1.12, "O10": -1.14, "O11": -1.29, "O12": -1.19, "O13": -1.14, "O14": -1.29, "O15": -1.32, "O16": -1.18}, "mean_basin_volumes_Å3": {"Mg": 4.5, "Ti": 7.0, "V": 7.5, "O": 13.2}}, "ground_state": {"method": "r²SCAN+U", "program": "our DFT code", "energy_above_hull_meV_per_atom": 95, "magnetic_order": "ferrimagnetic", "kind_of_order_is_decided_in_this_method": false}, "notes_on_the_results": {"notes": ["The remaining notes are on the crystal's structure and ground state.", "The magnetic order is undecided, since the lowest states are too close to rank with confidence."]}, "run_times": {"this_property": ["Our DFT code, r²SCAN+U single point with Bader charges (25 atoms, 168 k-points, spin-polarised): 5.3 min on 16 vCPUs (Intel Xeon)."]}}